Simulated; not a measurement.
{"formula": "Ba2Mg5Zn5", "space_group": "Pmmm", "property": "electric field gradients and quadrupole couplings", "method": {"name": "r²SCAN", "program": "dft", "known_error": "In our tests on 74 crystals, 83 quadrupole couplings of various elements lay typically 10% from the measured ones, and within 25% four times in five, though small ones can be far off."}, "notes": ["The gradients are for atoms at rest. Vzz is the tensor's principal value of largest size. A coupling is the size of eQVzz/h, for the isotope's tabulated quadrupole moment Q (Stone, IAEA, INDC(NDS)-0833, 2021). A site's number counts its element's sites in the structure's order."], "caution": "Some of these results are doubtful; see the notes after them.", "structure": {"cell": {"a": 4.47, "b": 6.329, "c": 10.214}, "sites": [["Ba", "1a", 0, 0, 0], ["Ba", "1g", 0, 0.5, 0.5], ["Mg", "1d", 0.5, 0, 0.5], ["Mg", "4v", 0.5, 0.2557, 0.2403], ["Zn", "1f", 0.5, 0.5, 0], ["Zn", "2q", 0, 0, 0.3349], ["Zn", "2r", 0, 0.5, 0.1383]], "relaxed_in": "r²SCAN", "starting_structure": "a calculated one from the Alexandria database"}, "values": {"sites": {"Ba1": {"Vzz_1e21_V_per_m2": 4.06, "asymmetry": 0.77, "isotope": "137Ba", "quadrupole_coupling_size_MHz": 23.1, "highest_NQR_line_MHz": 12.7}, "Ba2": {"Vzz_1e21_V_per_m2": -2.78, "asymmetry": 0.91, "isotope": "137Ba", "quadrupole_coupling_size_MHz": 15.9, "highest_NQR_line_MHz": 8.97}, "Mg1": {"Vzz_1e21_V_per_m2": -0.4, "asymmetry": 0.28, "isotope": "25Mg", "quadrupole_coupling_size_MHz": 1.95, "highest_NQR_line_MHz": 0.576}, "Mg2": {"Vzz_1e21_V_per_m2": 0.75, "asymmetry": 0.6, "isotope": "25Mg", "quadrupole_coupling_size_MHz": 3.63, "highest_NQR_line_MHz": 1.03}, "Zn1": {"Vzz_1e21_V_per_m2": -2.18, "asymmetry": 0.82, "Vzz_axis": "along a", "isotope": "67Zn", "quadrupole_coupling_size_MHz": 6.43, "highest_NQR_line_MHz": 1.75}, "Zn2": {"Vzz_1e21_V_per_m2": -2.63, "asymmetry": 0.12, "Vzz_axis": "along a", "isotope": "67Zn", "quadrupole_coupling_size_MHz": 7.76, "highest_NQR_line_MHz": 2.32}, "Zn3": {"Vzz_1e21_V_per_m2": -4.39, "asymmetry": 0.84, "Vzz_axis": "along a", "isotope": "67Zn", "quadrupole_coupling_size_MHz": 13.0, "highest_NQR_line_MHz": 3.52}}}, "ground_state": {"method": "r²SCAN", "program": "dft", "energy_above_hull_meV_per_atom": 24, "magnetic_order": "none"}, "notes_on_the_results": {"notes": ["At Zn1, a coarser mesh of k-points changes the gradient by 5%.", "At Zn2, a coarser mesh of k-points changes the gradient by 5%.", "At Ba1, Ba2, Mg1 and Mg2, a coarser mesh of k-points may change the gradient by up to a quarter, or by 0.04 × 10²¹ V/m² where it is small.", "Where the asymmetry is near 1, Vzz's sign and axis say little."]}, "run_times": {"this_property": ["r²SCAN single point with electric field gradients, 2 runs (12 atoms): 11 s (324 k-points) and 18 s (660 k-points) on 16 vCPUs (AMD EPYC)."]}}